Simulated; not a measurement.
{"formula": "SnNb3Se6", "space_group": "P6_322", "property": "relaxed structure and formation energy", "method": {"name": "r²SCAN", "program": "dft", "known_error": "On compounds other than oxides and halides in our tests, it missed measured formation enthalpies by 0.06 eV per atom and volumes by 1.6% on average. Its competing phases and elements may have used any of our builds. Put on one zero, their energies agreed within 0.13 meV per atom in nine of ten, but about one magnetic run in fifty ended in another state."}, "notes": ["A learned potential took the relaxation's first steps, and DFT finished it. No distortion of lower symmetry was looked for, except any that an order of spins or orbitals brings, so the crystal may be unstable against one.", "The values with spin–orbit coupling rest on a further run, with no atom moved. All the others leave it out.", "The hull is built from a list of measured and predicted phases of these elements, in the same method. Most of those were relaxed by a learned potential and then loosely by DFT, which in a few left the potential's cell as it was.", "In our tests the cohesive energies of 22 transition metals missed by 0.4 eV per atom on average, and a compound carries its elements' errors in proportion.", "The states at the Fermi level are averaged over about 0.1 eV.", "A label such as Nb1 counts that element's sites, in the structure's order.", "The formation energy is relative to grey Sn, bcc Nb and trigonal Se."], "structure": {"cell": {"a": 6.073, "c": 15.059}, "sites": [["Sn", "2c", "1/3", "2/3", 0.25], ["Nb", "2a", 0, 0, 0], ["Nb", "4f", "1/3", "2/3", 0.4998], ["Se", "12i", 0.0033, 0.3334, 0.6096]], "relaxed_in": "r²SCAN", "before_relaxation": {"source": "a guess, made by putting other elements into another crystal's structure, and relaxing or resizing it with learned potentials", "space_group": "P6_322", "cell": {"a": 6.106, "c": 15.113}, "sites": [["Sn", "2c", "1/3", "2/3", 0.25], ["Nb", "2a", 0, 0, 0], ["Nb", "4f", "1/3", "2/3", 0.501], ["Se", "12i", 0.0005, 0.332, 0.6091]]}}, "values": {"formation_energy_eV_per_atom": -0.934, "energy_above_hull_meV_per_atom": 0, "cohesive_energy_eV_per_atom": 4.71, "band_gap_eV": 0.0, "states_at_fermi_level_per_eV_per_atom": 0.35, "unenhanced_sommerfeld_coefficient_mJ_per_K2_per_mol_of_atoms": 0.83, "density_g_per_cm3": 6.02, "volume_Å3_per_atom": 24.05, "magnetic_order": "none", "formation_energy_with_spin_orbit_eV_per_atom": -0.932, "band_gap_with_spin_orbit_eV": 0.0, "states_at_fermi_level_with_spin_orbit_per_eV_per_atom": 0.35, "dimensions_of_bonding": 3, "is_polar": false, "nearest_neighbours_Å": {"Nb–Se": 2.6, "Sn–Se": 2.94}, "neighbours": {"Sn": "6 Se at 2.94 Å", "Nb1": "6 Se at 2.60 Å and 6 Nb at 3.51 Å [NbSe₆ trigonal prism]", "Nb2": "6 Se (3 at 2.61 and 3 at 2.63 Å) and 6 Nb at 3.51 Å [NbSe₆ trigonal prism]", "Se": "3 Nb (1 at 2.60, 1 at 2.61 and 1 at 2.63 Å) and 1 Sn at 2.94 Å"}, "shortest_distances_of_other_pairs_Å": {"Sn–Nb": 3.76}, "lowest_mixture_of_other_formulas": [{"formula": "Nb5Se8", "space_group": "P6_3/mmc", "share_of_atoms": 0.65, "formation_energy_eV_per_atom": -1.043, "structure_is_by_analogy": true}, {"formula": "SnSe", "space_group": "Pnma", "share_of_atoms": 0.2, "formation_energy_eV_per_atom": -0.455, "structure_is_from": "the Materials Project"}, {"formula": "NbSe2", "space_group": "P6_3/mmc", "share_of_atoms": 0.15, "formation_energy_eV_per_atom": -1.006, "structure_is_from": "the Materials Project"}], "energy_above_that_mixture_meV_per_atom": -14}, "notes_on_the_results": {"notes": ["Through its 6 Se, Sn shares faces with 2 Nb, and corners with 12 Nb. Through its 6 Se, Nb1 shares edges with 6 Nb, and corners with 6 Sn. Through its 6 Se, Nb2 shares a face with 1 Sn, edges with 6 Nb, and corners with 3 Sn.", "Another structure of this formula, one built by analogy with a form of SnNb₃S₆, in space group P6_3/mcm, is level with the crystal, and has nearly the same volume.", "The relaxed crystal is itself among the listed phases, one built by analogy with a form of SnNb₃S₆.", "No lower state came from starting with parallel or opposed spins."]}, "run_times": {"relaxation_and_ground_state": ["The learned potential PET-MAD, first guess at the structure, which DFT may not use (20 atoms): 12 s on 4 vCPUs (Intel Xeon).", "r²SCAN single point, 2 runs (20 atoms): 31 s (108 k-points, light settings) and 38 s (32 k-points, spin-polarised) on 4 vCPUs (Intel Xeon).", "r²SCAN single point, 10 runs: from 9 s (20 atoms, 256 k-points) to 1.8 min (40 atoms, 54 k-points, spin-polarised, light settings) on 16 vCPUs, summing to 5.2 min.", "r²SCAN relaxation (20 atoms, 108 k-points, 4 steps): 8 s on 16 vCPUs (AMD EPYC).", "r²SCAN single point with band energies (20 atoms, 147 k-points, bands at 72 k-points): 65 s on 16 vCPUs (Intel Xeon).", "r²SCAN single point with density of states (20 atoms, 50 k-points, 400-point k-mesh for the density of states): 38 s on 16 vCPUs (Intel Xeon).", "r²SCAN+SOC single point with density of states (20 atoms, 50 k-points, 400-point k-mesh for the density of states): 79 s on 16 vCPUs (Intel Xeon).", "Together these used 2.3 vCPU-hours."]}}